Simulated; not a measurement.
{"formula": "BaCaCuSi3", "space_group": "Fmmm", "property": "electric field gradients and quadrupole couplings", "method": {"name": "r²SCAN", "program": "dft", "known_error": "In our tests on 74 crystals, 83 quadrupole couplings of various elements lay typically 10% from the measured ones, and within 25% four times in five, though small ones can be far off."}, "notes": ["The gradients are for atoms at rest. Vzz is the tensor's principal value of largest size. A coupling is the size of eQVzz/h, for the isotope's tabulated quadrupole moment Q (Stone, IAEA, INDC(NDS)-0833, 2021). A site's number counts its element's sites in the structure's order."], "caution": "Some of these results are doubtful; see the notes after them.", "values": {"sites": {"Ba": {"Vzz_1e21_V_per_m2": -4.17, "asymmetry": 0.93, "isotope": "137Ba", "quadrupole_coupling_size_MHz": 23.8, "highest_NQR_line_MHz": 13.5}, "Ca": {"Vzz_1e21_V_per_m2": -0.63, "asymmetry": 0.27, "isotope": "43Ca", "quadrupole_coupling_size_MHz": 0.623, "highest_NQR_line_MHz": 0.133}, "Cu": {"Vzz_1e21_V_per_m2": 5.99, "asymmetry": 0.04, "Vzz_axis": "along b", "isotope": "63Cu", "quadrupole_coupling_size_MHz": 31.9, "highest_NQR_line_MHz": 15.9}, "Si1": {"Vzz_1e21_V_per_m2": -2.67, "asymmetry": 0.26}, "Si2": {"Vzz_1e21_V_per_m2": 2.45, "asymmetry": 0.49}}}, "structure": {"cell": {"a": 8.248, "b": 9.486, "c": 14.075}, "sites": [["Ba", "8h", 0, 0.2472, 0], ["Ca", "8f", 0.25, 0.25, 0.25], ["Cu", "8i", 0, 0, 0.3323], ["Si", "8i", 0, 0, 0.171], ["Si", "16n", 0.2488, 0, 0.413]], "relaxed_in": "r²SCAN", "starting_structure": "a calculated one from the Open Quantum Materials Database"}, "ground_state": {"method": "r²SCAN", "program": "dft", "energy_above_hull_meV_per_atom": 28, "magnetic_order": "none"}, "notes_on_the_results": {"notes": ["By Löwdin's projections, Cu's d orbitals hold 9.72 electrons, and dxy + dx²−y² − (dxz + dyz)/2 − dz² is −0.06, with z along the axis of Vzz. These counts move charge from anions to cations, so they compare only between sites with like neighbours, and to about 0.03 electron. A positive imbalance makes Vzz more positive, but uneven p orbitals, which aren't counted, often outweigh it.", "At Ba, Ca, Si1 and Si2, a coarser mesh of k-points may change the gradient by up to a quarter, or by 0.04 × 10²¹ V/m² where it is small.", "Where the asymmetry is near 1, Vzz's sign and axis say little."]}, "run_times": {"this_property": ["r²SCAN single point with electric field gradients, 2 runs (12 atoms): 9 s (360 k-points) and 15 s (720 k-points) on 16 vCPUs (AMD EPYC).", "r²SCAN single point (12 atoms, 360 k-points): 12 s on 16 vCPUs (AMD EPYC).", "Together these used 9.6 vCPU-minutes."]}}